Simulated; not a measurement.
{"formula": "GdCrVO6", "space_group": "Cc", "property": "magnetic ordering temperature, exchange couplings and magnons", "method": {"name": "r²SCAN+U (U = 1 eV on Cr and 1 eV on V) fit to collinear orders' energies, with a classical Monte Carlo", "program": "The DFT code and UppASD 6.0.2", "known_error": "On oxides and fluorides with a U it was mostly too low, and came within a quarter of the measured ordering temperature for 7 of 9 in our first test but only 1 of 11 in a second, where it gave 0.1 to 2 times the measured one, and it was far too high for a ferromagnetic iodide."}, "notes": ["The couplings are from the energies of collinear orders, with the relaxed crystal held. 23 runs were made, in cells of up to 36 atoms. The k-meshes have 48 to 108 points.", "The Curie–Weiss temperature is much rougher than an ordering temperature, and can have the wrong sign where couplings compete.", "A coupling's neighbours are the number of such pairs that an atom of its first site has, on average.", "With a U the couplings and magnons may still be too strong. Classical spins order too low, which can hide that in the temperature.", "The remaining notes are on the crystal's structure and ground state.", "In our tests on oxides, the gap in r²SCAN with a U missed measured ones by 0.5 eV on average, and was about as often too wide as too narrow.", "r²SCAN+U can choose the wrong magnetic order, or give one to a crystal that really has none.", "With a U, an order of the d orbitals can distort a crystal far more than it really does."], "caution": "Some of these results are doubtful; see the notes after them.", "values": {"curie_temperature_K": 35, "mean_field_temperature_K": 51, "curie_weiss_temperature_K": 13, "model_keeps_the_order": true, "magnon_bandwidth_meV": 26, "spin_wave_stiffness_meV_Å2": 13, "exchange_stiffness_pJ_per_m": 0.46, "mean_spins_with_what_they_induce_μB": {"Gd": 7.0, "Cr": 2.0}, "chief_couplings": [{"pair": "Gd–Cr", "distance_Å": 3.68, "neighbours": 1, "J_meV": 2.95}, {"pair": "Gd–Cr", "distance_Å": 3.74, "neighbours": 1, "J_meV": 0.37}, {"pair": "Gd–Cr", "distance_Å": 3.86, "neighbours": 1, "J_meV": 1.0}, {"pair": "Gd–Cr", "distance_Å": 3.94, "neighbours": 1, "J_meV": 0.36}, {"pair": "Cr–Cr", "distance_Å": 4.92, "neighbours": 2, "J_meV": 2.65}, {"pair": "Cr–Cr", "distance_Å": 5.0, "neighbours": 2, "J_meV": 2.32}, {"pair": "Cr–Cr", "distance_Å": 5.68, "neighbours": 2, "J_meV": 0.49}, {"pair": "Cr–Cr", "distance_Å": 5.68, "neighbours": 2, "J_meV": 0.36}]}, "structure": {"cell": {"a": 4.918, "b": 8.698, "c": 9.875, "beta": 91.35}, "sites": [["Gd", "4a", 0, 0.0025, 0], ["Cr", "4a", 0.0032, 0.338, 0.2686], ["V", "4a", 0.0151, 0.3317, 0.7399], ["O", "4a", 0.1413, 0.4955, 0.6521], ["O", "4a", 0.1912, 0.179, 0.155], ["O", "4a", 0.1936, 0.1885, 0.6468], ["O", "4a", 0.3089, 0.3159, 0.8671], ["O", "4a", 0.3287, 0.3104, 0.3609], ["O", "4a", 0.377, 0.0055, 0.8624]], "relaxed_in": "r²SCAN+U (U = 1 eV on Cr and 1 eV on V)", "starting_structure": "a calculated one from the Open Quantum Materials Database"}, "ground_state": {"method": "r²SCAN+U", "program": "dft", "energy_above_hull_meV_per_atom": 139, "magnetic_order": "ferromagnetic"}, "notes_on_the_results": {"notes": ["They are fitted to E = −Σ J e·e over pairs of unit vectors, so a positive J favours parallel spins. There are 16 couplings, out to 5.8 Å, which take in those of longer bonds. Of the couplings, 8 are too small to tell from none, and taken as none. The fit misses the energies by 0.22 meV per spin, where those energies span 8.8 meV per spin. So large a misfit could hide weak couplings that matter, so the results are rough.", "All of one atom's couplings add up to: Gd +4.67, Cr +16.3 meV.", "In the model this order is stable against every small turn, so no spiral, canting or other order lies lower.", "The magnons are from linear spin-wave theory without anisotropy. Their stiffness is the geometric mean of three principal values that run from 9.8 to 19 meV Å².", "With the same couplings, quantum spins that all had one S would have mean-field and Curie–Weiss temperatures (S + 1)/S times as large as these classical ones. But the model's moments differ in size, and if the real spins do too, no such factor holds.", "The remaining notes are on the crystal's structure and ground state.", "The crystal's relaxation began in space group P-31c with 18 atoms in the primitive cell, and didn't keep that symmetry."]}, "run_times": {"this_property": ["r²SCAN+U single point, 23 runs (spin-polarised): from 30 s (18 atoms, 108 k-points) to 2.4 min (36 atoms, 48 k-points) on 16 vCPUs (Intel Xeon), summing to 32 min.", "UppASD, classical Heisenberg Monte Carlo temperature scan with the model's ground state and spin waves (4 spins and 16 couplings per cell, supercells of some thousands of spins): 16 s on 16 vCPUs (AMD EPYC).", "Together these used 8.6 vCPU-hours."]}}